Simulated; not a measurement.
{"formula": "Tl2PbZrTe4", "space_group": "C2/c", "property": "relaxed structure and formation energy", "method": {"name": "r²SCAN+rVV10", "program": "dft"}, "notes": ["A learned potential took the relaxation's first steps, and DFT finished it. No distortion of lower symmetry was looked for, except any that an order of spins or orbitals brings, so the crystal may be unstable against one.", "The values with spin–orbit coupling rest on a further run, with no atom moved. All the others leave it out. In our tests on four compounds of Pb, formation energies lay 0.12 eV per atom below measured enthalpies on average without the coupling, and 0.03 below with it.", "The hull is built from a list of measured and predicted phases of these elements, in the same method. Most of those were relaxed by a learned potential and then loosely by DFT, which in a few left the potential's cell as it was.", "In our tests the cohesive energies of 22 transition metals missed by 0.4 eV per atom on average, and a compound carries its elements' errors in proportion.", "Without spin–orbit coupling, which lowers free atoms of Tl, Pb, Bi and Po, the cohesive energy is too high.", "A label such as Te1 counts that element's sites, in the structure's order.", "The formation energy is relative to hcp Tl, fcc Pb, ω-Zr (lower in r²SCAN+rVV10 than its usual form) and trigonal Te.", "Our list of phases has no other structure of this formula, so none was compared.", "Its two gaps alone don't show whether spin–orbit coupling has inverted the bands.", "Without spin–orbit coupling, the gap in r²SCAN+rVV10 of a compound of Pb, Bi or Po can be far wider than the real one, as it is in PbTe and Bi₂Te₃.", "With spin–orbit coupling a gap in r²SCAN+rVV10 is usually too narrow, unless the bands are inverted, so it needn't be nearer the real one than the gap without."], "caution": "Some of these results are doubtful; see the notes after them.", "structure": {"cell": {"a": 16.651, "b": 8.986, "c": 7.533, "beta": 108.89}, "sites": [["Tl", "8f", 0.2475, 0.1263, 0.2312], ["Pb", "4e", 0, 0.8777, 0.25], ["Zr", "4e", 0, 0.3744, 0.25], ["Te", "8f", 0.1044, 0.3936, 0.0026], ["Te", "8f", 0.1119, 0.1483, 0.4738]], "relaxed_in": "r²SCAN+rVV10", "before_relaxation": {"source": "a guess, made by putting other elements into another crystal's structure, and relaxing or resizing it with learned potentials", "space_group": "C2/c", "cell": {"a": 16.933, "b": 9.072, "c": 7.552, "beta": 108.82}, "sites": [["Tl", "8f", 0.2493, 0.1273, 0.2365], ["Pb", "4e", 0, 0.8785, 0.25], ["Zr", "4e", 0, 0.3759, 0.25], ["Te", "8f", 0.1029, 0.3932, 0.0007], ["Te", "8f", 0.1103, 0.1486, 0.4726]]}}, "values": {"formation_energy_eV_per_atom": -0.668, "energy_above_hull_meV_per_atom": 0, "cohesive_energy_eV_per_atom": 3.64, "band_gap_eV": 0.45, "gap_is_direct": false, "least_direct_gap_eV": 0.69, "density_g_per_cm3": 7.58, "volume_Å3_per_atom": 33.32, "magnetic_order": "none", "formation_energy_with_spin_orbit_eV_per_atom": -0.61, "band_gap_with_spin_orbit_eV": 0.28, "least_direct_gap_with_spin_orbit_eV": 0.56, "dimensions_of_bonding": 3, "is_polar": false, "nearest_neighbours_Å": {"Zr–Te": 2.9, "Pb–Te": 3.19, "Tl–Te": 3.34}, "neighbours": {"Tl": "6 Te at 3.34 to 3.48 Å [TlTe₆ octahedron, angles 76 to 106°]", "Pb": "6 Te (2 at 3.19, 2 at 3.22 and 2 at 3.23 Å) [PbTe₆ octahedron, angles 81 to 99°]", "Zr": "6 Te (2 at 2.90, 2 at 2.94 and 2 at 2.97 Å) [ZrTe₆ octahedron, angles 84 to 94°]", "Te1": "2 Zr at 2.94 and 2.97 Å, 1 Pb at 3.23 Å and 3 Tl (1 at 3.36, 1 at 3.43 and 1 at 3.47 Å)", "Te2": "1 Zr at 2.90 Å, 2 Pb at 3.19 and 3.22 Å and 3 Tl (2 at 3.34 and 1 at 3.48 Å)"}, "lowest_mixture_of_other_formulas": [{"formula": "Tl2ZrTe3", "space_group": "P2_1/m", "share_of_atoms": 0.75, "formation_energy_eV_per_atom": -0.715, "structure_is_by_analogy": true}, {"formula": "PbTe", "space_group": "Fm-3m", "share_of_atoms": 0.25, "formation_energy_eV_per_atom": -0.489, "structure_is_from": "the Materials Project"}], "energy_above_that_mixture_meV_per_atom": -10}, "notes_on_the_results": {"notes": ["With a gap as narrow as this crystal's, r²SCAN+rVV10 can put the wrong valley lowest, as it does in Ge.", "Through its 6 Te, Tl shares edges with 6 Tl, 3 Pb and 3 Zr, and corners with 3 Pb and 3 Zr. Through its 6 Te, Pb shares edges with 6 Tl, 2 Pb and 4 Zr, and corners with 6 Tl. Through its 6 Te, Zr shares edges with 6 Tl, 4 Pb and 2 Zr, and corners with 6 Tl.", "The relaxed crystal is itself among the listed phases, one built by analogy with a form of Tl₂PbZrSe₄.", "No moments survive from a start with parallel spins.", "The band gap is indirect, from the zone-boundary point k = (1, 0, 0) to a point near k = (0.72, 0, −0.49). The least direct gap lies at the zone-boundary point k = (1, 0, 0). Here k is in the reciprocal axes of the conventional cell."], "on_the_method": {"known_error": "On compounds with a large volume per atom in our tests, it missed measured formation enthalpies by 0.06 eV per atom and volumes by 1.7% on average. Its competing phases and elements may have used any of our builds. Put on one zero, their energies agreed within 0.13 meV per atom in nine of ten, but about one magnetic run in fifty ended in another state."}}, "run_times": {"relaxation_and_ground_state": ["The learned potential PET-MAD, first guess at the structure, which DFT may not use (16 atoms): 20 s on 4 vCPUs (Intel Xeon).", "r²SCAN+rVV10 single point, 2 runs (16 atoms): 10 s (96 k-points) and 12 s (24 k-points, spin-polarised) on 16 vCPUs (Intel Xeon).", "r²SCAN+rVV10 single point (16 atoms, 30 k-points): 13 s on 4 vCPUs (Intel Xeon).", "r²SCAN+rVV10 relaxation, 2 runs (16 atoms): 11 s (75 k-points, 2 steps) and 35 s (48 k-points, 7 steps) on 16 vCPUs (Intel Xeon).", "r²SCAN+rVV10 single point with band energies, 2 runs (16 atoms, 48 k-points): 12 s (bands at 16 k-points) and 27 s (bands at 85 k-points) on 16 vCPUs (Intel Xeon).", "r²SCAN+rVV10+SOC single point with band energies, 2 runs (16 atoms, 30 k-points): 28 s (bands at 12 k-points) and 31 s (with a search for the band edges over many further k-points) on 16 vCPUs (Intel Xeon).", "Together these used 46 vCPU-minutes."]}}